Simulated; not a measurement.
{"material": "amorphous Zr₀.₉Hf₀.₁O₂ on SiGe", "family": "amorphous insulators on silicon, germanium and other cubic channels", "design": {"channel": "SiGe", "host": "Zr", "guest": "Hf", "share": 0.1, "nitrogen": 0}, "what": "one periodic stack of amorphous Zr₀.₉Hf₀.₁O₂ and SiGe(001), with two interfaces", "formula": "Hf4Zr35Ge44O94Si44", "method": "A stack is periodic, with two abrupt interfaces on SiGe(001), and has no native oxide, interlayer, hydrogen or fixed charge. The insulator has just enough extra anions to take the electrons of the faces' cut bonds. The channel is an unstrained, ordered cell of eight atoms, and not a random alloy. The insulator was melted and quenched between the faces by the learned potential PET-MAD, with every mass set to 25 u, under restraints that keep the channel whole, its back bonds free of anions, the anions apart and the film unpolarised. Then r²SCAN relaxed it for up to about eight steps at one k-point, with the channel's inner planes held, and lined up the two sides by the potentials at their atoms. The insulator's edges are medians over 6 cells of the glass alone, which PET-MAD quenched and r²SCAN relaxed. They are from PBE0 with 1/ε∞ of exact exchange, in one snapshot of PET-MAD's zero-point and 300 K vibrations. The channel's edges are HSE06's at r²SCAN's lattice, with the valence edge raised as spin–orbit coupling raises r²SCAN's. The code is our DFT code, but for the channel's lattice and spin–orbit shift and the glass's ε∞, which are VASP's.", "check_against_measurements": {"summary": "This method failed its check, against internal photoemission from one group on 12 channels and photoemission from seven groups on silicon. Between channels, a change in the insulator's conduction edge over the channel's valence edge was 0.68 eV off (root mean square), where 0.5 was allowed and predicting no change gives 0.70. A change of insulator was 0.69 eV off for electrons, against 0.64, and 0.87 for holes, against 0.92. Without silica, both were about twice as far off as predicting no change. Against internal photoemission, the conduction edges of insulators other than silica lay 0.5 eV too low on silicon, on average, and 0.5 eV too high on germanium. Barriers for holes were 0.7 eV too high on average, and Al₂O₃'s and HfO₂'s on silicon 0.9 to 2.3 eV too high. Nine of the alloy channels weren't compared, SiGe among them. The channel's gap, which the barrier for electrons subtracts, is unchecked, as are the density, the permittivity and the bonds.", "properties": {}}, "caveats": ["The potential feels no long-range field, and it sets where the ions near the interface end up, and so the interface's dipole. Melting eight pairs again in r²SCAN moved their mean barriers by up to 0.7 eV, and the standard errors leave that out.", "A stack has a gap if r²SCAN gives it over 0.3 eV at its one k-point. The others are averaged in, and the mean is unsound if they are the majority.", "By our own rule, a cell is partly crystallised if its cations' strongest Bragg peak is over half a perfect crystal's. Glassy ones have 0.15 to 0.4 of it, and some lie between.", "The hybrid's gaps of these glasses can miss those of real films by about 2 eV either way. Silica's is 9.9 eV against a measured 8.9 (Afanas'ev and Stesmans, 2000)."], "this_stack": {"electron_barrier_ev": 1.562, "hole_barrier_ev": 3.135, "r2scan_gap_at_one_k_point_ev": 1.157}, "mean_of_all_stacks": {"electron_barrier_ev": 1.624, "hole_barrier_ev": 3.071, "percent_with_a_gap": 100.0}, "partly_crystallised": false, "strongest_bragg_peak_of_the_cations": 0.331, "mean_atom_of_the_channel_faces": {"bonds_to_insulator_anions": 2.062, "bonds_to_insulator_cations": 0.0, "bonds_along_the_face": 0.0, "share_with_under_four_bonds": 0.0}, "largest_force_left_ev_angstrom": 0.335, "quench_ps": 14.1, "structure_from_learned_potential": {"lattice_angstrom": [[11.106, 0.0, 0.0], [0.0, 11.106, 0.0], [0.0, 0.0, 30.331]], "sites_fractional": [["Si", 0.9986, 0.9909, 0.4533], ["Ge", 0.2734, 0.2696, 0.4544], ["Si", 0.0267, 0.5238, 0.4665], ["Ge", 0.2286, 0.7456, 0.4551], ["Si", 0.5131, 0.0301, 0.4556], ["Ge", 0.7287, 0.231, 0.4582], ["Si", 0.5004, 0.4917, 0.462], ["Ge", 0.7253, 0.7341, 0.46], ["Si", 0.1156, 0.3795, 0.416], ["Ge", 0.3838, 0.1308, 0.4066], ["Si", 0.1162, 0.8745, 0.4064], ["Ge", 0.3842, 0.6256, 0.4157], ["Si", 0.62, 0.3764, 0.4134], ["Ge", 0.8791, 0.1264, 0.4124], ["Si", 0.6159, 0.8793, 0.4142], ["Ge", 0.881, 0.6213, 0.4177], ["Si", 0.003, 0.2525, 0.3678], ["Ge", 0.2481, 0.0018, 0.3653], ["Si", 0.9967, 0.7435, 0.3659], ["Ge", 0.2472, 0.5027, 0.3692], ["Si", 0.5075, 0.2563, 0.3641], ["Ge", 0.747, 0.0001, 0.3677], ["Si", 0.5018, 0.7509, 0.3676], ["Ge", 0.7495, 0.5014, 0.369], ["Si", 0.1223, 0.125, 0.3204], ["Ge", 0.3778, 0.375, 0.3204], ["Si", 0.1223, 0.625, 0.3204], ["Ge", 0.3778, 0.875, 0.3204], ["Si", 0.6223, 0.125, 0.3204], ["Ge", 0.8778, 0.375, 0.3204], ["Si", 0.6223, 0.625, 0.3204], ["Ge", 0.8778, 0.875, 0.3204], ["Si", 0.0027, 0.0, 0.2746], ["Ge", 0.2472, 0.25, 0.2746], ["Si", 0.0027, 0.5, 0.2746], ["Ge", 0.2472, 0.75, 0.2746], ["Si", 0.5027, 0.0, 0.2746], ["Ge", 0.7472, 0.25, 0.2746], ["Si", 0.5027, 0.5, 0.2746], ["Ge", 0.7472, 0.75, 0.2746], ["Si", 0.1223, 0.375, 0.2289], ["Ge", 0.3778, 0.125, 0.2289], ["Si", 0.1223, 0.875, 0.2289], ["Ge", 0.3778, 0.625, 0.2289], ["Si", 0.6223, 0.375, 0.2289], ["Ge", 0.8778, 0.125, 0.2289], ["Si", 0.6223, 0.875, 0.2289], ["Ge", 0.8778, 0.625, 0.2289], ["Si", 0.0027, 0.25, 0.1831], ["Ge", 0.2472, 0.0, 0.1831], ["Si", 0.0027, 0.75, 0.1831], ["Ge", 0.2472, 0.5, 0.1831], ["Si", 0.5027, 0.25, 0.1831], ["Ge", 0.7472, 0.0, 0.1831], ["Si", 0.5027, 0.75, 0.1831], ["Ge", 0.7472, 0.5, 0.1831], ["Si", 0.1223, 0.125, 0.1373], ["Ge", 0.3778, 0.375, 0.1373], ["Si", 0.1223, 0.625, 0.1373], ["Ge", 0.3778, 0.875, 0.1373], ["Si", 0.6223, 0.125, 0.1373], ["Ge", 0.8778, 0.375, 0.1373], ["Si", 0.6223, 0.625, 0.1373], ["Ge", 0.8778, 0.875, 0.1373], ["Si", 0.0098, 0.9992, 0.0896], ["Ge", 0.2513, 0.2448, 0.0928], ["Si", 0.0038, 0.5007, 0.0915], ["Ge", 0.2459, 0.7519, 0.0899], ["Si", 0.5085, 0.9998, 0.0909], ["Ge", 0.7525, 0.2467, 0.088], ["Si", 0.5075, 0.4962, 0.0918], ["Ge", 0.752, 0.75, 0.0906], ["Si", 0.1298, 0.3756, 0.0495], ["Ge", 0.3899, 0.1297, 0.047], ["Si", 0.1358, 0.8838, 0.0404], ["Ge", 0.3831, 0.6258, 0.0489], ["Si", 0.6309, 0.38, 0.0429], ["Ge", 0.8944, 0.1273, 0.0418], ["Si", 0.6326, 0.8816, 0.0442], ["Ge", 0.893, 0.6329, 0.0448], ["Si", 0.0448, 0.2392, 0.0003], ["Ge", 0.263, 0.0271, 0.9918], ["Si", 0.0014, 0.7702, 0.9971], ["Ge", 0.2722, 0.4793, 0.003], ["Si", 0.4855, 0.2753, 0.0016], ["Ge", 0.7893, 0.9777, 0.995], ["Si", 0.5187, 0.7385, 0.0065], ["Ge", 0.7385, 0.5366, 0.999], ["O", 0.7987, 0.7143, 0.7075], ["O", 0.9169, 0.181, 0.6366], ["O", 0.4008, 0.5678, 0.8144], ["O", 0.0002, 0.2697, 0.7127], ["O", 0.0692, 0.715, 0.955], ["O", 0.4479, 0.7599, 0.5377], ["Zr", 0.0345, 0.5068, 0.5806], ["O", 0.0919, 0.0034, 0.9163], ["O", 0.833, 0.5936, 0.7835], ["O", 0.8884, 0.8541, 0.9829], ["Zr", 0.9621, 0.9956, 0.7905], ["O", 0.203, 0.1674, 0.6679], ["O", 0.6091, 0.6359, 0.7715], ["O", 0.3762, 0.3915, 0.4681], ["Zr", 0.5191, 0.9116, 0.6945], ["O", 0.2795, 0.7875, 0.6246], ["Zr", 0.2375, 0.4945, 0.7854], ["O", 0.6432, 0.2337, 0.599], ["Zr", 0.7352, 0.7616, 0.7926], ["O", 0.9091, 0.1691, 0.7883], ["O", 0.1533, 0.1479, 0.9879], ["O", 0.0036, 0.5259, 0.8871], ["Hf", 0.9114, 0.3542, 0.6601], ["O", 0.4431, 0.2806, 0.6852], ["O", 0.2249, 0.5138, 0.8635], ["Zr", 0.3525, 0.3823, 0.5443], ["O", 0.1106, 0.6738, 0.5789], ["Zr", 0.8259, 0.5745, 0.8832], ["O", 0.7876, 0.7427, 0.8581], ["O", 0.0769, 0.7258, 0.6869], ["O", 0.2006, 0.498, 0.9504], ["O", 0.9026, 0.9064, 0.4791], ["Zr", 0.2954, 0.6915, 0.5669], ["O", 0.2663, 0.0297, 0.5782], ["O", 0.4587, 0.041, 0.6477], ["O", 0.0918, 0.9925, 0.7384], ["O", 0.9875, 0.4856, 0.5158], ["O", 0.9159, 0.8161, 0.7752], ["O", 0.1114, 0.3569, 0.8066], ["O", 0.1384, 0.0254, 0.8203], ["O", 0.0715, 0.2284, 0.8745], ["Zr", 0.9485, 0.1157, 0.9038], ["Zr", 0.4083, 0.4441, 0.8674], ["O", 0.5059, 0.4784, 0.5186], ["O", 0.3059, 0.7792, 0.8957], ["Zr", 0.7578, 0.1659, 0.7421], ["O", 0.2354, 0.8144, 0.5099], ["O", 0.3126, 0.9085, 0.7009], ["Hf", 0.8591, 0.8976, 0.544], ["Zr", 0.9667, 0.3705, 0.7662], ["O", 0.5769, 0.8633, 0.7565], ["O", 0.3269, 0.0289, 0.9358], ["O", 0.4415, 0.0693, 0.7523], ["O", 0.6349, 0.5373, 0.6796], ["Zr", 0.2153, 0.2129, 0.8309], ["Zr", 0.6967, 0.2891, 0.8391], ["O", 0.4137, 0.9952, 0.4921], ["O", 0.1009, 0.0567, 0.4834], ["O", 0.8479, 0.8371, 0.612], ["O", 0.2939, 0.2971, 0.8923], ["O", 0.8145, 0.0602, 0.5549], ["Zr", 0.0167, 0.0908, 0.6844], ["Zr", 0.801, 0.2304, 0.5709], ["Zr", 0.2629, 0.9998, 0.7616], ["Zr", 0.2115, 0.9382, 0.8776], ["Hf", 0.4431, 0.7178, 0.7799], ["O", 0.384, 0.3717, 0.9851], ["O", 0.9277, 0.6174, 0.6224], ["Hf", 0.2589, 0.7139, 0.691], ["O", 0.8819, 0.4779, 0.7105], ["O", 0.0925, 0.4088, 0.6384], ["O", 0.2854, 0.3952, 0.7307], ["O", 0.6148, 0.612, 0.4725], ["O", 0.7974, 0.031, 0.9383], ["Zr", 0.7703, 0.696, 0.6431], ["O", 0.067, 0.5325, 0.7596], ["O", 0.5395, 0.7964, 0.8377], ["O", 0.6404, 0.062, 0.6997], ["O", 0.4327, 0.5826, 0.5891], ["O", 0.6574, 0.6189, 0.5996], ["Zr", 0.1164, 0.3864, 0.9058], ["Zr", 0.735, 0.9257, 0.8826], ["Zr", 0.4236, 0.2692, 0.7529], ["O", 0.6152, 0.6374, 0.9907], ["O", 0.7348, 0.2807, 0.6888], ["O", 0.884, 0.3891, 0.5947], ["Zr", 0.6965, 0.4955, 0.7427], ["O", 0.445, 0.7226, 0.707], ["Zr", 0.2655, 0.3614, 0.6626], ["O", 0.2258, 0.5002, 0.5525], ["O", 0.7876, 0.5339, 0.9438], ["O", 0.6455, 0.8226, 0.9227], ["O", 0.3582, 0.8798, 0.7978], ["Zr", 0.2481, 0.0019, 0.517], ["O", 0.3511, 0.3263, 0.6058], ["O", 0.6266, 0.1594, 0.7918], ["O", 0.7319, 0.7642, 0.5201], ["O", 0.2743, 0.229, 0.513], ["O", 0.8746, 0.0362, 0.7223], ["O", 0.0997, 0.7932, 0.8607], ["O", 0.6169, 0.1192, 0.4746], ["O", 0.3502, 0.0795, 0.8481], ["Zr", 0.5041, 0.6226, 0.6507], ["O", 0.4382, 0.7903, 0.9673], ["Zr", 0.9548, 0.6667, 0.7371], ["O", 0.9081, 0.9921, 0.8591], ["Zr", 0.5757, 0.645, 0.5416], ["O", 0.3484, 0.3433, 0.8107], ["O", 0.5769, 0.0374, 0.8747], ["Zr", 0.0326, 0.7982, 0.6181], ["O", 0.0021, 0.2948, 0.9528], ["O", 0.5297, 0.2977, 0.8702], ["O", 0.5961, 0.7937, 0.6516], ["O", 0.2499, 0.1786, 0.7665], ["O", 0.2654, 0.6681, 0.7563], ["Zr", 0.4486, 0.1483, 0.9026], ["Zr", 0.4909, 0.7458, 0.9037], ["O", 0.8101, 0.2209, 0.8786], ["Zr", 0.5333, 0.9879, 0.8074], ["O", 0.4874, 0.5695, 0.9031], ["Zr", 0.5774, 0.1889, 0.657], ["O", 0.5286, 0.1984, 0.9593], ["O", 0.7771, 0.2861, 0.5095], ["O", 0.3182, 0.5552, 0.6646], ["O", 0.1291, 0.6265, 0.4707], ["O", 0.7844, 0.3468, 0.7765], ["O", 0.722, 0.9433, 0.8128], ["O", 0.0918, 0.958, 0.6471], ["Zr", 0.1543, 0.6674, 0.8985], ["O", 0.7239, 0.4634, 0.8526], ["Zr", 0.2732, 0.0154, 0.642], ["O", 0.5581, 0.3863, 0.7599], ["O", 0.0277, 0.8906, 0.5613]]}, "structure_after_r2scan": {"lattice_angstrom": [[11.106, 0.0, 0.0], [0.0, 11.106, 0.0], [0.0, 0.0, 30.331]], "sites_fractional": [["Si", 0.9976, 0.9872, 0.4526], ["Ge", 0.2743, 0.2636, 0.4521], ["Si", 0.0231, 0.5276, 0.4633], ["Ge", 0.2239, 0.7441, 0.4521], ["Si", 0.5163, 0.0262, 0.4528], ["Ge", 0.7261, 0.2321, 0.4592], ["Si", 0.493, 0.4919, 0.4624], ["Ge", 0.7216, 0.7292, 0.4603], ["Si", 0.1146, 0.3764, 0.4167], ["Ge", 0.3839, 0.1264, 0.4049], ["Si", 0.1133, 0.8729, 0.4049], ["Ge", 0.3805, 0.6256, 0.4155], ["Si", 0.6175, 0.3761, 0.4148], ["Ge", 0.8783, 0.1286, 0.4141], ["Si", 0.6181, 0.8739, 0.4138], ["Ge", 0.8771, 0.6231, 0.4165], ["Si", 0.0016, 0.2514, 0.3675], ["Ge", 0.2465, 0.9993, 0.3642], ["Si", 0.9939, 0.7428, 0.3646], ["Ge", 0.2458, 0.5, 0.3689], ["Si", 0.5069, 0.2566, 0.3639], ["Ge", 0.7479, 0.9996, 0.368], ["Si", 0.5009, 0.749, 0.3671], ["Ge", 0.7468, 0.4989, 0.3685], ["Si", 0.1223, 0.125, 0.3204], ["Ge", 0.3778, 0.375, 0.3204], ["Si", 0.1223, 0.625, 0.3204], ["Ge", 0.3778, 0.875, 0.3204], ["Si", 0.6223, 0.125, 0.3204], ["Ge", 0.8778, 0.375, 0.3204], ["Si", 0.6223, 0.625, 0.3204], ["Ge", 0.8778, 0.875, 0.3204], ["Si", 0.0027, 0.0, 0.2746], ["Ge", 0.2472, 0.25, 0.2746], ["Si", 0.0027, 0.5, 0.2746], ["Ge", 0.2472, 0.75, 0.2746], ["Si", 0.5027, 0.0, 0.2746], ["Ge", 0.7472, 0.25, 0.2746], ["Si", 0.5027, 0.5, 0.2746], ["Ge", 0.7472, 0.75, 0.2746], ["Si", 0.1223, 0.375, 0.2289], ["Ge", 0.3778, 0.125, 0.2289], ["Si", 0.1223, 0.875, 0.2289], ["Ge", 0.3778, 0.625, 0.2289], ["Si", 0.6223, 0.375, 0.2289], ["Ge", 0.8778, 0.125, 0.2289], ["Si", 0.6223, 0.875, 0.2289], ["Ge", 0.8778, 0.625, 0.2289], ["Si", 0.0027, 0.25, 0.1831], ["Ge", 0.2472, 0.0, 0.1831], ["Si", 0.0027, 0.75, 0.1831], ["Ge", 0.2472, 0.5, 0.1831], ["Si", 0.5027, 0.25, 0.1831], ["Ge", 0.7472, 0.0, 0.1831], ["Si", 0.5027, 0.75, 0.1831], ["Ge", 0.7472, 0.5, 0.1831], ["Si", 0.1223, 0.125, 0.1373], ["Ge", 0.3778, 0.375, 0.1373], ["Si", 0.1223, 0.625, 0.1373], ["Ge", 0.3778, 0.875, 0.1373], ["Si", 0.6223, 0.125, 0.1373], ["Ge", 0.8778, 0.375, 0.1373], ["Si", 0.6223, 0.625, 0.1373], ["Ge", 0.8778, 0.875, 0.1373], ["Si", 0.0049, 0.001, 0.0903], ["Ge", 0.2476, 0.2471, 0.0932], ["Si", 0.0027, 0.5007, 0.0923], ["Ge", 0.2448, 0.7508, 0.0902], ["Si", 0.5063, 0.0009, 0.0915], ["Ge", 0.748, 0.2468, 0.0889], ["Si", 0.4998, 0.4997, 0.0911], ["Ge", 0.7513, 0.75, 0.0914], ["Si", 0.1216, 0.3729, 0.0488], ["Ge", 0.3841, 0.1289, 0.048], ["Si", 0.1281, 0.8815, 0.0427], ["Ge", 0.3731, 0.6247, 0.0448], ["Si", 0.6189, 0.3735, 0.0444], ["Ge", 0.8828, 0.1228, 0.0415], ["Si", 0.6271, 0.8782, 0.0454], ["Ge", 0.888, 0.628, 0.0459], ["Si", 0.0327, 0.2324, 0.0017], ["Ge", 0.2501, 0.0258, 0.9971], ["Si", 0.9941, 0.7684, 1.0], ["Ge", 0.2608, 0.4721, 0.0003], ["Si", 0.4747, 0.2713, 0.0009], ["Ge", 0.7793, 0.9686, 0.9952], ["Si", 0.519, 0.7364, 0.0056], ["Ge", 0.7303, 0.5245, 0.0052], ["O", 0.7854, 0.6903, 0.6973], ["O", 0.8975, 0.1773, 0.6393], ["O", 0.3794, 0.5543, 0.8168], ["O", 0.0026, 0.2569, 0.7113], ["O", 0.0662, 0.7157, 0.9584], ["O", 0.4601, 0.7889, 0.5389], ["Zr", 0.0337, 0.4996, 0.5731], ["O", 0.0674, 0.0168, 0.917], ["O", 0.8053, 0.5731, 0.7748], ["O", 0.8797, 0.8468, 0.9832], ["Zr", 0.946, 0.9753, 0.7895], ["O", 0.1926, 0.1567, 0.6628], ["O", 0.5856, 0.6129, 0.7659], ["O", 0.3765, 0.3816, 0.4685], ["Zr", 0.5044, 0.8942, 0.693], ["O", 0.251, 0.7943, 0.6318], ["Zr", 0.2122, 0.4852, 0.787], ["O", 0.6387, 0.2135, 0.6044], ["Zr", 0.7153, 0.7355, 0.7895], ["O", 0.9037, 0.1515, 0.7848], ["O", 0.1471, 0.1485, 0.9903], ["O", 0.9701, 0.5363, 0.8923], ["Hf", 0.9328, 0.3494, 0.657], ["O", 0.4221, 0.2598, 0.6902], ["O", 0.1903, 0.5132, 0.861], ["Zr", 0.344, 0.37, 0.5434], ["O", 0.1352, 0.655, 0.5784], ["Zr", 0.7869, 0.5828, 0.893], ["O", 0.7944, 0.731, 0.8497], ["O", 0.062, 0.7069, 0.6854], ["O", 0.182, 0.492, 0.9486], ["O", 0.9009, 0.9016, 0.4775], ["Zr", 0.297, 0.7556, 0.567], ["O", 0.274, 0.9657, 0.5764], ["O", 0.4412, 0.0257, 0.6487], ["O", 0.0779, 0.9805, 0.7394], ["O", 0.9665, 0.4986, 0.5113], ["O", 0.8966, 0.7972, 0.7694], ["O", 0.0879, 0.3474, 0.8056], ["O", 0.1199, 0.0121, 0.8221], ["O", 0.0243, 0.2332, 0.8715], ["Zr", 0.9138, 0.1144, 0.9025], ["Zr", 0.3695, 0.4288, 0.8716], ["O", 0.4825, 0.4915, 0.5189], ["O", 0.2897, 0.7724, 0.8973], ["Zr", 0.7345, 0.1431, 0.748], ["O", 0.239, 0.8224, 0.5044], ["O", 0.2981, 0.903, 0.7042], ["Hf", 0.8609, 0.8924, 0.5426], ["Zr", 0.9481, 0.3511, 0.7644], ["O", 0.5601, 0.8451, 0.7554], ["O", 0.3107, 0.0165, 0.9409], ["O", 0.4249, 0.063, 0.7587], ["O", 0.5891, 0.4965, 0.6812], ["Zr", 0.1818, 0.2031, 0.8345], ["Zr", 0.66, 0.2973, 0.8399], ["O", 0.4196, 0.9923, 0.4904], ["O", 0.1005, 0.0487, 0.4837], ["O", 0.8426, 0.8376, 0.6095], ["O", 0.2406, 0.3007, 0.8925], ["O", 0.8328, 0.06, 0.5532], ["Zr", 0.9961, 0.0759, 0.6857], ["Zr", 0.7935, 0.2224, 0.5732], ["Zr", 0.2485, 0.988, 0.7652], ["Zr", 0.1893, 0.9358, 0.8831], ["Hf", 0.4274, 0.6975, 0.7803], ["O", 0.3747, 0.3663, 0.9819], ["O", 0.924, 0.6177, 0.6144], ["Hf", 0.243, 0.6972, 0.6924], ["O", 0.8608, 0.4495, 0.7061], ["O", 0.0955, 0.4048, 0.638], ["O", 0.2707, 0.387, 0.7324], ["O", 0.6078, 0.6111, 0.4739], ["O", 0.7724, 0.0082, 0.9366], ["Zr", 0.7596, 0.6962, 0.6344], ["O", 0.0458, 0.5175, 0.7565], ["O", 0.5364, 0.7645, 0.8346], ["O", 0.6231, 0.0391, 0.7019], ["O", 0.4052, 0.6143, 0.5869], ["O", 0.6402, 0.5987, 0.5993], ["Zr", 0.0759, 0.3856, 0.9065], ["Zr", 0.7288, 0.8934, 0.8796], ["Zr", 0.3977, 0.2584, 0.7577], ["O", 0.6145, 0.6319, 0.994], ["O", 0.6849, 0.2639, 0.702], ["O", 0.891, 0.3768, 0.592], ["Zr", 0.6708, 0.4618, 0.7401], ["O", 0.4282, 0.7122, 0.7048], ["Zr", 0.2631, 0.3476, 0.6633], ["O", 0.188, 0.4328, 0.5463], ["O", 0.7735, 0.5021, 0.9504], ["O", 0.662, 0.7509, 0.9139], ["O", 0.3501, 0.8669, 0.8003], ["Zr", 0.2572, 0.0147, 0.5145], ["O", 0.3592, 0.3305, 0.6071], ["O", 0.6151, 0.1367, 0.7993], ["O", 0.7303, 0.7604, 0.5206], ["O", 0.2829, 0.2086, 0.5114], ["O", 0.8558, 0.019, 0.722], ["O", 0.0778, 0.7959, 0.8653], ["O", 0.6188, 0.1146, 0.4727], ["O", 0.3189, 0.0767, 0.8566], ["Zr", 0.4868, 0.6071, 0.6497], ["O", 0.4579, 0.7952, 0.9628], ["Zr", 0.9334, 0.6485, 0.7324], ["O", 0.8868, 0.9836, 0.8583], ["Zr", 0.5631, 0.6515, 0.5418], ["O", 0.3173, 0.334, 0.8142], ["O", 0.5517, 0.9844, 0.8781], ["Zr", 0.0332, 0.7776, 0.6161], ["O", 0.9821, 0.281, 0.9539], ["O", 0.4936, 0.279, 0.8735], ["O", 0.5823, 0.7798, 0.6493], ["O", 0.2293, 0.1668, 0.7701], ["O", 0.2483, 0.6577, 0.7573], ["Zr", 0.444, 0.1137, 0.9057], ["Zr", 0.4747, 0.7284, 0.9012], ["O", 0.7689, 0.2125, 0.8776], ["Zr", 0.5232, 0.9658, 0.8067], ["O", 0.4501, 0.5569, 0.9068], ["Zr", 0.5623, 0.1744, 0.6612], ["O", 0.5166, 0.186, 0.9602], ["O", 0.7603, 0.2829, 0.5127], ["O", 0.3063, 0.5435, 0.6653], ["O", 0.1313, 0.6232, 0.4713], ["O", 0.7695, 0.3281, 0.7805], ["O", 0.7095, 0.923, 0.8106], ["O", 0.0701, 0.9493, 0.6462], ["Zr", 0.1332, 0.6623, 0.8996], ["O", 0.6973, 0.4696, 0.8576], ["Zr", 0.2565, 0.9957, 0.6432], ["O", 0.5415, 0.3627, 0.7735], ["O", 0.0277, 0.8618, 0.5585]]}, "definitions": "The barrier for holes is the channel's valence edge less the insulator's, and that for electrons is the insulator's conduction edge less the channel's. By our own rule, the glass's valence edge passes over one filled level for every 20 anions, which in oxides usually puts it 0.2 to 0.7 eV under the highest, and with nitrogen can put it further. Its conduction edge passes over up to as many empty levels that are spread over fewer than ten atoms.", "run_times": ["r²SCAN and HSE06 on the channel's crystal in our DFT code (8 atoms): 40 s on 16 vCPUs (AMD EPYC).", "melt, quench and vibrations of the glass with PET-MAD, 6 runs (99 atoms): 2,124 to 2,845 s each on 4 vCPUs (AMD EPYC).", "r²SCAN relaxation of the glass in our DFT code, 6 runs (99 atoms): 138 to 307 s each on 16 vCPUs (AMD EPYC).", "levels of the glass in our DFT code, once with HSE06 and twice with dielectric-dependent PBE0, 6 runs (99 atoms): 221 to 571 s each on 16 vCPUs (AMD EPYC, Intel Xeon).", "melt and quench of the insulator on the channel with PET-MAD, 10 runs (221 atoms): 584 to 1,356 s each on 16 vCPUs (AMD EPYC, Intel Xeon).", "r²SCAN relaxation of the stack in our DFT code, 10 runs (221 atoms): 217 to 751 s each on 16 vCPUs (AMD EPYC, Intel Xeon)."]}